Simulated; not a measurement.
{"formula": "KAlSi3O8", "space_group": "P-1", "property": "dielectric response", "method": {"name": "r²SCAN perturbation theory, at 0 K", "program": "dft", "known_error": "In our tests against measurements, in r²SCAN, electronic permittivities of main-group and closed-shell compounds were typically 4% too high (65 crystals), and static ones under 20 were 4% off (85, mostly measured at room temperature)."}, "notes": ["The indices and the reflectance, at normal incidence, hold well below the gap and above the vibrations, and the polarisability is by Clausius and Mossotti's relation. A single permittivity is a mean over directions, and the single index and the reflectance follow from the mean electronic permittivity. The principal indices are listed lowest first, and the birefringence is their spread.", "Tensors have x along a and y in the plane of a and b, and a Born tensor is that of the atom at its site's listed position, with a row for each direction of the field. An element's sites are numbered in the structure's order.", "The listed frequencies are harmonic, at Γ and transverse, with each degenerate set given once. Stability away from Γ wasn't calculated.", "The remaining notes are on the crystal's structure and ground state.", "The gap in r²SCAN is typically 20 to 30% too narrow, by our tests."], "structure": {"cell": {"a": 7.244, "b": 7.635, "c": 7.938, "alpha": 113.02, "beta": 104.31, "gamma": 103.66}, "sites": [["K", "2i", 0.135, 0.2891, 0.2728], ["Al", "2i", 0.2171, 0.823, 0.1981], ["Si", "2i", 0.2325, 0.1901, 0.8303], ["Si", "2i", 0.3398, 0.5905, 0.8313], ["Si", "2i", 0.3507, 0.8196, 0.5912], ["O", "2i", 0.0174, 0.144, 0.8558], ["O", "2i", 0.2204, 0.6742, 0.9687], ["O", "2i", 0.241, 0.9744, 0.6901], ["O", "2i", 0.2511, 0.715, 0.3547], ["O", "2i", 0.2703, 0.3421, 0.7342], ["O", "2i", 0.2848, 0.6292, 0.6407], ["O", "2i", 0.4048, 0.069, 0.314], ["O", "2i", 0.4119, 0.3016, 0.0508]], "relaxed_in": "r²SCAN", "starting_structure": "a calculated one from the Materials Project"}, "values": {"static_permittivity": 5.16, "electronic_permittivity": 2.31, "ionic_permittivity": 2.85, "refractive_index": 1.52, "principal_refractive_indices": [1.517, 1.52, 1.524], "birefringence": 0.008, "reflectance_below_the_gap": 0.043, "electronic_polarisability_Å3_per_formula_unit": 13.2, "static_permittivity_tensor": [[5.63, 0.1, 0.05], [0.1, 5.17, -0.31], [0.05, -0.31, 4.68]], "electronic_permittivity_tensor": [[2.31, 0, 0], [0, 2.32, 0], [0, 0, 2.3]], "born_charges_e": [{"site": "K", "mean": 1.21, "tensor": [[1.18, -0.03, -0.02], [-0.03, 1.24, 0], [-0.02, 0.02, 1.2]]}, {"site": "Al", "mean": 2.67, "tensor": [[2.91, 0.11, -0.02], [0.11, 2.33, 0.06], [0.01, -0.14, 2.77]]}, {"site": "Si1", "mean": 3.19, "tensor": [[3.41, -0.17, 0.07], [-0.04, 3.27, 0.15], [0.07, 0.38, 2.89]]}, {"site": "Si2", "mean": 3.16, "tensor": [[2.97, 0.05, 0.01], [-0.08, 3.4, -0.21], [0.1, -0.1, 3.1]]}, {"site": "Si3", "mean": 3.13, "tensor": [[2.91, -0.01, 0], [0.01, 3.27, -0.04], [-0.15, -0.21, 3.22]]}, {"site": "O1", "mean": -1.69, "tensor": [[-2.6, -0.08, -0.05], [-0.12, -1.28, 0.02], [-0.11, 0.01, -1.19]]}, {"site": "O2", "mean": -1.66, "tensor": [[-1.87, 0.12, 0.62], [0.12, -1.19, -0.12], [0.56, -0.12, -1.91]]}, {"site": "O3", "mean": -1.72, "tensor": [[-1.89, 0.64, 0.58], [0.66, -1.73, -0.61], [0.59, -0.58, -1.54]]}, {"site": "O4", "mean": -1.64, "tensor": [[-1.14, -0.02, -0.06], [-0.01, -1.52, 0.32], [-0.07, 0.4, -2.25]]}, {"site": "O5", "mean": -1.64, "tensor": [[-1.08, 0.03, 0], [0.01, -2.62, -0.01], [0.01, -0.07, -1.23]]}, {"site": "O6", "mean": -1.71, "tensor": [[-1.03, -0.07, 0], [-0.1, -2.37, 0.71], [0.03, 0.67, -1.73]]}, {"site": "O7", "mean": -1.63, "tensor": [[-1.88, -0.43, -0.41], [-0.41, -1.64, -0.27], [-0.3, -0.17, -1.39]]}, {"site": "O8", "mean": -1.66, "tensor": [[-1.89, -0.14, -0.72], [-0.12, -1.17, -0.02], [-0.73, -0.09, -1.94]]}], "infrared_active_frequencies_cm-1": [81, 89, 109, 136, 145, 156, 223, 232, 244, 279, 299, 325, 341, 361, 381, 399, 410, 416, 443, 460, 533, 563, 604, 645, 720, 727, 767, 778, 996, 1019, 1041, 1059, 1101, 1114, 1134, 1140], "permittivity_that_each_adds": [0.01, 0.5, 0.35, 0.18, 0.13, 0.03, 0.01, 0.0, 0.0, 0.01, 0.01, 0.1, 0.02, 0.22, 0.04, 0.01, 0.08, 0.23, 0.06, 0.02, 0.03, 0.17, 0.02, 0.02, 0.01, 0.04, 0.02, 0.01, 0.16, 0.1, 0.15, 0.02, 0.02, 0.04, 0.01, 0.02], "other_optical_frequencies_cm-1": [63, 77, 91, 100, 105, 128, 140, 147, 158, 180, 199, 255, 264, 282, 298, 329, 354, 369, 401, 409, 450, 471, 479, 509, 582, 628, 649, 714, 748, 766, 812, 1000, 1011, 1036, 1044, 1057, 1103, 1128, 1145], "highest_polar_longitudinal_frequency_cm-1": 1206}, "measured": ["Measured: refractive index 1.52 (microcline, mean of principal indices).", "Measured: refractive index 1.52 (microcline, visible).", "Measured: refractive index 1.522 (microcline, at 589 nm).", "Measured: size of the birefringence 0.008 (microcline, natural gem).", "Measured: size of the birefringence 0.008 (amazonite (feldspar), at 589 nm).", "Measured: size of the birefringence 0.007 (microcline, at 589 nm).", "Measured: static permittivity 5.6 (microcline, at 50 Hz).", "Measured: static permittivity 5.48 (microcline, at 1 MHz).", "Measured: static permittivity 5.48 (microcline, 298 K)."], "ground_state": {"method": "r²SCAN", "program": "dft", "energy_above_hull_meV_per_atom": 0, "magnetic_order": "none"}, "notes_on_the_results": {"notes": ["Of the 2.85 that the ions add to the mean permittivity, 0.50 comes from the vibration at 89 cm⁻¹ (kinetic energy 78% K and 15% O), 0.35 from that at 109 cm⁻¹ (73% K and 20% O) and 0.23 from that at 416 cm⁻¹ (58% O and 40% Si). The polar vibrations' mean frequency, weighted by what each adds and taken over inverse squares, is 156 cm⁻¹.", "The lowest optical vibration's kinetic energy is 68% O and 22% Si, and the highest one's 79% O and 19% Si.", "The structure's symmetry forbids piezoelectricity."]}, "run_times": {"this_property": ["r²SCAN DFPT Γ-point phonons, permittivity and Born charges with their ground state (26 atoms, 36 k-points, further k-points of its own for the field's response): 65 s on 16 vCPUs (AMD EPYC)."]}}